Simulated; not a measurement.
{"formula": "C4H14N2O10S2V", "space_group": "P-1", "property": "band gap", "method": {"name": "HSE06, without phonons or spin–orbit coupling", "program": "dft", "known_error": "In our tests on seven magnetic oxides of Ti or V, HSE06's gap was 0.9 to 2.2 eV wider than the measured one."}, "notes": ["The least direct gap is taken within one spin.", "Excitations within a partly filled d shell can absorb light far below this gap.", "Coordinates of k are in the reciprocal axes of the conventional cell.", "The remaining notes are on the crystal's structure and ground state.", "r²SCAN+U+rVV10 can choose the wrong magnetic order, or give one to a crystal that really has none.", "A U can give moments to a compound with one d electron that really has none, as it does the metal SrVO₃, and VO₂, whose ions really pair."], "caution": "The crystal's structure or ground state is in some doubt; see the notes after the results.", "values": {"band_gap_eV": 4.27, "gap_type": "indirect", "valence_top_at": "Γ", "conduction_bottom_at": "zone-boundary point k = (0.5, −0.5, 0)", "least_direct_gap_eV": 4.4, "least_direct_gap_at": "zone-boundary point k = (−0.5, 0.5, 0.5)", "sizes_of_the_largest_moments_within_atomic_spheres_μB": {"V": 0.71, "O": 0.12}}, "structure": {"cell": {"a": 6.217, "b": 6.961, "c": 15.356, "alpha": 90.02, "beta": 91.25, "gamma": 115.89}, "sites": [["N", "2i", 0.0177, 0.1229, 0.0771], ["N", "2i", 0.1577, 0.5675, 0.5747], ["H", "2i", -0.0021, 0.7572, 0.3928], ["H", "2i", 0.0183, 0.2571, 0.1063], ["H", "2i", 0.0291, 0.0241, 0.1254], ["H", "2i", 0.0613, 0.601, 0.6211], ["H", "2i", 0.1558, 0.307, 0.5071], ["H", "2i", 0.2256, 0.8705, 0.0173], ["H", "2i", 0.2269, 0.303, 0.9748], ["H", "2i", 0.2805, 0.8749, 0.5222], ["H", "2i", 0.2457, 0.0521, 0.6977], ["H", "2i", 0.3197, 0.5922, 0.6035], ["H", "2i", 0.3232, 0.6844, 0.4564], ["H", "2i", 0.3567, 0.0341, 0.9254], ["H", "2i", 0.3892, 0.252, 0.0607], ["H", "2i", 0.5074, 0.0592, 0.6994], ["V", "2i", 0.4422, 0.5717, 0.2324], ["C", "2i", 0.034, 0.3375, 0.5487], ["C", "2i", 0.1994, 0.7109, 0.4985], ["C", "2i", 0.2139, 0.9867, 0.9722], ["C", "2i", 0.2275, 0.1823, 0.0198], ["O", "2i", 0.0051, 0.11, 0.3566], ["O", "2i", 0.0683, 0.7999, 0.1617], ["O", "2i", 0.1348, 0.5842, 0.8633], ["O", "2i", 0.1278, 0.5626, 0.2647], ["O", "2i", 0.2417, 0.4242, 0.7407], ["O", "2i", 0.2824, 0.2459, 0.2364], ["O", "2i", 0.3699, 0.0646, 0.3588], ["O", "2i", 0.3904, 0.4192, 0.3738], ["O", "2i", 0.4115, 0.1312, 0.7203], ["O", "2i", 0.4368, 0.5948, 0.1298], ["S", "2i", 0.045, 0.4104, 0.7996], ["S", "2i", 0.2574, 0.2024, 0.3325]], "relaxed_in": "r²SCAN+U+rVV10 (U = 1 eV on V)", "starting_structure": "a measured one from the Crystallography Open Database"}, "ground_state": {"method": "r²SCAN+U+rVV10", "program": "dft", "energy_above_hull_meV_per_atom": 114, "band_gap_eV": 2.57, "magnetic_order": "ferromagnetic", "kind_of_order_is_decided_in_this_method": false}, "notes_on_the_results": {"notes": ["Both edges belong to the majority spin.", "The remaining notes are on the crystal's structure and ground state.", "The magnetic order is undecided, since the lowest states are too close to rank with confidence.", "The gap depends on the order: in r²SCAN+U+rVV10 and on the same k-points, another state, with opposed spins and no net moment, has a gap that is 0.17 eV wider."]}, "run_times": {"this_property": ["HSE06 single point with band energies (66 atoms, 16 k-points, bands at 4 k-points, spin-polarised): 83 s on 32 vCPUs (AMD EPYC)."]}}